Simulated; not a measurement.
{"subject": "A step of wet etching: the Hf–O bond of Hf(OH)₃–OAl(OH)₂(H₂O), attacked in water by water, with 3 further water molecules", "context": "The cluster is a free molecule that stands for one site of doped or mixed HfO₂, with no lattice to hold it. A metal starts with at most four neighbours here, fewer than it has in many solids, and so may react far more easily than its film. Its levels include its uptake of water, which is taken to be fast, so they aren't like for like with a nonmetal's. It can take up only the case's own few waters, which it shares with any second metal, so it may still have too few. The etchant is met in rinses and every aqueous bath. Clusters and etchants are crossed systematically, so this needn't be a workable etch, and one step's rate isn't a film's etch rate.", "cluster_smiles": "[OH][Al]([OH])(<-[OH2])[O:2][Hf:1]([OH])([OH])[OH]", "etchant_smiles": "[OH2:3]", "numbered_atoms": "1 is the centre, 2 leaves it, and 3 or an atom like it attacks. Protons on N, O, S and halogens are free to move, so the names are of the starting forms.", "total_charge": 0, "method": {"search": "A learned potential (OrbMol-v2), with a correction for the solvent that we fitted to DFT, searched at random for the complexes, intermediates and saddles, with protons passing directly or by way of the other molecules. It kept only paths on which the named etchant breaks the named bond, though a water may bind the centre too, and which leave the cluster's other bonds whole. So an attack by another of the molecules, on another bond or on a capping group may be faster. It also left out structures with a further bridge to a metal, which can be much lower. Most of that search ran on a quicker network that we taught to copy the potential, which then refined the lowest. A second search tried more of the waters on each metal, and other ways of sharing them and their protons, at the minima and saddles of the likelier paths, and a third did so again at those that then seemed to decide the barrier. DFT converged those that seemed clearly lower, and ωB97M-V chose among them. B3LYP-D4 binds each of a metal's ligands about 10 kJ/mol more weakly than ωB97M-V. That, and its liking for H₃O⁺, were then allowed for in choosing those forms, the paths and the side wells. All structures are closed shells, so no path by way of radicals, or of the solid's own electrons and holes, was searched.", "structures_and_vibrations": "B3LYP-D4 in PySCF, in a C-PCM continuum of water with SMD's radii (but at least 2 Å for metals), then converged the lowest candidates, followed each saddle downhill to both its ends by relaxations in short steps, and gave the vibrations, by differences of its forces. Its basis is def2-SVP on H to F, and def2-TZVP on heavier atoms without the main groups' f functions, with diffuse functions on N, chalcogens and halogens. Every structure, vibration and energy here is from DFT or beyond. ", "energies": "Final energies are single points by PySCF, in the def2-TZVPD basis with density fitting, in SMD's continuum of water at 25 °C, with SMD18's radii for Br and I and at least 2 Å for each metal. Elements past Kr have def2's scalar-relativistic core potentials, and there is no other relativity, no spin–orbit coupling and no counterpoise correction. The second continuum is C-PCM, with 1.2 times the van der Waals radii (1.32 Å for H, and at least 2.4 Å for metals) and no surface tensions. The values in a vacuum are on the same structures. There most ions with two or more negative charges don't bind their last electrons, which only the basis holds in. CCSD(T) is a composite estimate of its basis limit in a vacuum, with ωB97M-V's solvation energy added: Hartree–Fock in quadruple zeta, MP2's correlation extrapolated from triple and quadruple zeta (both by PySCF), and Psi4's DLPNO-CCSD(T) less its local MP2 in triple zeta, with its normal cut-offs, but for a tight one on pairs and looser ones on triples. The bases are jun-cc-pV(n+d)Z for H, B to F and Al to Cl, cc-pwCVnZ for the d block, and aug-cc-pwCVnZ less its highest diffuse shell for the heavier p block, with core potentials from Cu on. The d block's outer cores and the heavier p block's d shells are correlated, and other cores are frozen. On 14 small reactions of ours, the local approximation was 0.014 eV (0.6% of their mean size) from canonical CCSD(T) on average, and at most 0.04 eV (3%), and bound every complex a little too weakly.", "charges_and_bond_orders": "Charges, Wiberg's bond orders (both in intrinsic atomic orbitals) and frontier levels are ωB97M-V's in SMD. Atoms are numbered by their lines in that point's own structure, and angles are in degrees.", "free_energies": "A free energy adds to each method's energy the zero-point and thermal terms of a rigid rotor and harmonic oscillator, with Grimme's free-rotor entropy for soft modes, at 1 mol/L. Each state is the lowest arrangement that was found for it, with no symmetry number or entropy of conformers, so values are for one bond. Changes of conformer and of hydrogen bonds, the moves of protons away from an intermediate's centre or within the reactants' and products' complexes, and a metal's uptake of water are all taken to be fast.", "barriers_and_rates": "The barrier is the largest rise in free energy along the path, from the separate reactants, their complex, or any intermediate that is reached before that rise's top. B3LYP-D4, with estimated thermal terms, judges which minima off the path are so reached. But where such a minimum seemed deep enough to raise the barrier, and its way in lay within about 30 kJ/mol of that top, ωB97M-V at 25 °C settles it for all methods. Every method's barrier is along the path that is lowest by ωB97M-V, which needn't be its own lowest. Rates are Eyring's, with no tunnelling or recrossing. The continuum is that of pure water at 25 °C at every temperature, which is a rough stand-in for a hot or concentrated bath, and its own entropy is counted in the energy. Bringing molecules together costs a gas's entropy here, so a barrier from the separate reactants probably grows too fast with temperature, by roughly 15 kJ/mol in 100 K, and these rates give no reliable activation energy."}, "known_errors": "These calculations missed their check against measurements, in every method. On 31 measured rates of molecules in water, ωB97M-V's barriers are 13 kJ/mol (17%) off on average, which is over a hundredfold in rate. It orders 49 of 53 clearly different pairs of molecules' rates rightly, but its differences are about as far off as the measured ones are large. Against 19 etch rates of Si, Ge and their compounds, each taken as one site's barrier, it's 27 kJ/mol (30%) off, and orders only 16 of 21 clear pairs rightly, so it doesn't predict selectivities. Its 22 activation energies are 30 kJ/mol (51%) too low on average. No molecule tested an oxidation, fluoride's attack on Si, or any bond of Si or Ge but Si–O, and nothing tested HfO₂, ZrO₂, a low-k film or any III–V compound but AlN. For metals, ωB97M-V's barriers are 15 kJ/mol (29%) too low on average for eight exchanges on dissolved Al and Ga. Against nine etch rates of metals' oxides they are 44 (54%) too low, and order only 8 of 14 clear pairs rightly. In our own tests, three new searches in place of the one, with an earlier and less thorough way of following them up, moved 102 barriers by 4 kJ/mol (6%) on average, 13 of them by over 10, and by at most 26. Converging and vibrating the structures again in a triple-zeta basis on every atom moved 21 smaller cases' barriers by 1.2 kJ/mol (1.4%) on average, and by at most 4. The forces leave out the grid's response. Adding it, on a finer grid, moved 34 structures' free energies by 0.3 kJ/mol on average (0.4% of a typical barrier), and by at most 3.", "separate_reactants": {"about": "The zero of every level is the cluster alone at 1 mol/L, and the etchant together with its waters at 13.8 mol/L, which is pure water's 55.3 shared among such clusters, each in the continuum. Its metal has taken up no more water there, so the other levels include any that it then binds.", "cluster": {"centre": "Hf6", "centre's_charge": 1.89, "centre's_neighbours": [{"atoms": "Hf6–O5", "group": "O(Al), which leaves", "length_ang": 1.938, "bond_order": 1.0, "charge": -0.97, "hydrogen_bonds_accepted": 0}, {"atoms": "Hf6–O7", "group": "OH", "length_ang": 2.0, "bond_order": 0.85, "charge": -0.88, "hydrogen_bonds_accepted": 0, "angle_from_the_leaving_atom": 112}, {"atoms": "Hf6–O8", "group": "OH", "length_ang": 2.037, "bond_order": 0.72, "charge": -0.85, "hydrogen_bonds_accepted": 1, "angle_from_the_leaving_atom": 97}, {"atoms": "Hf6–O9", "group": "OH", "length_ang": 1.994, "bond_order": 0.88, "charge": -0.87, "hydrogen_bonds_accepted": 0, "angle_from_the_leaving_atom": 113}], "highest_filled_eV": -10.752, "lowest_empty_eV": 0.445}, "etchant_with_its_waters": {"molecules": "4 H₂O", "highest_filled_eV": -11.552}}, "mechanism": "hydrolysis, in which the metal's uptake of water isn't counted as a step of its own", "lowest_path_found": [{"point": "the reactants' complex", "molecules": "AlHfH₁₁O₉ + 2 H₂O", "free_energy_at_25_C_kJ_per_mol": {"ωB97M-V": -83.6, "PBE0-D3(BJ)": -70.1, "r²SCAN-D4": -81.4, "LC-ωPBE-D3(BJ)": -79.7, "ωB97M-V in C-PCM": -114.5}, "energy_without_thermal_terms_by_ωB97M-V_kJ_per_mol": -141.8, "centre": "Hf6", "centre's_charge": 1.75, "centre's_neighbours": [{"atoms": "Hf6–O5", "group": "OH(Al), which leaves", "length_ang": 2.217, "bond_order": 0.41, "charge": -0.86, "hydrogen_bonds_accepted": 0}, {"atoms": "Hf6–O7", "group": "OH", "length_ang": 2.007, "bond_order": 0.85, "charge": -0.86, "hydrogen_bonds_accepted": 0, "angle_from_the_leaving_atom": 91}, {"atoms": "Hf6–O8", "group": "OH", "length_ang": 2.052, "bond_order": 0.72, "charge": -0.85, "hydrogen_bonds_accepted": 1, "angle_from_the_leaving_atom": 159}, {"atoms": "Hf6–O9", "group": "OH", "length_ang": 1.998, "bond_order": 0.88, "charge": -0.85, "hydrogen_bonds_accepted": 0, "angle_from_the_leaving_atom": 96}, {"atoms": "Hf6–O10", "group": "OH₂", "length_ang": 2.28, "bond_order": 0.35, "charge": -0.73, "hydrogen_bonds_accepted": 0, "angle_from_the_leaving_atom": 80}, {"atoms": "Hf6–O11", "group": "OH₂", "length_ang": 2.268, "bond_order": 0.36, "charge": -0.73, "hydrogen_bonds_accepted": 0, "angle_from_the_leaving_atom": 80}]}, {"point": "saddle 1", "what": "Between the two ends of its descents, Hf6–O5 breaks.", "unstable_mode_per_cm": "88i", "that_mode_mostly_changes": ["O5–Hf6"], "free_energy_at_25_C_kJ_per_mol": {"ωB97M-V": -28.6, "PBE0-D3(BJ)": -13.0, "r²SCAN-D4": -31.0, "LC-ωPBE-D3(BJ)": -21.5, "ωB97M-V in C-PCM": -48.5}, "energy_without_thermal_terms_by_ωB97M-V_kJ_per_mol": -104.9, "centre": "Hf6", "centre's_charge": 1.74, "centre's_neighbours": [{"atoms": "Hf6–O5", "group": "OH(Al), which leaves", "length_ang": 2.956, "bond_order": 0.11, "charge": -0.91, "hydrogen_bonds_accepted": 1}, {"atoms": "Hf6–O7", "group": "OH₂", "length_ang": 2.308, "bond_order": 0.33, "charge": -0.71, "hydrogen_bonds_accepted": 0, "angle_from_the_leaving_atom": 66}, {"atoms": "Hf6–O8", "group": "OH", "length_ang": 2.013, "bond_order": 0.82, "charge": -0.88, "hydrogen_bonds_accepted": 0, "angle_from_the_leaving_atom": 77}, {"atoms": "Hf6–O9", "group": "OH", "length_ang": 2.026, "bond_order": 0.83, "charge": -0.87, "hydrogen_bonds_accepted": 0, "angle_from_the_leaving_atom": 140}, {"atoms": "Hf6–O10", "group": "OH₂", "length_ang": 2.336, "bond_order": 0.3, "charge": -0.73, "hydrogen_bonds_accepted": 0, "angle_from_the_leaving_atom": 56}, {"atoms": "Hf6–O11", "group": "OH₂", "length_ang": 2.242, "bond_order": 0.38, "charge": -0.72, "hydrogen_bonds_accepted": 0, "angle_from_the_leaving_atom": 77}, {"atoms": "Hf6–O12", "group": "OH", "length_ang": 2.025, "bond_order": 0.82, "charge": -0.88, "hydrogen_bonds_accepted": 0, "angle_from_the_leaving_atom": 132}]}, {"point": "the products' complex", "molecules": "HfH₉O₆⁺ + AlH₄O₄⁻ + H₂O", "free_energy_at_25_C_kJ_per_mol": {"ωB97M-V": -73.7, "PBE0-D3(BJ)": -63.4, "r²SCAN-D4": -76.5, "LC-ωPBE-D3(BJ)": -72.9, "ωB97M-V in C-PCM": -101.8}, "energy_without_thermal_terms_by_ωB97M-V_kJ_per_mol": -128.1, "centre": "Hf6", "centre's_charge": 1.74, "centre's_neighbours": [{"atoms": "Hf6–O5", "group": "OH(Al), which leaves", "length_ang": 4.289, "bond_order": 0, "charge": -0.93, "hydrogen_bonds_accepted": 1}, {"atoms": "Hf6–O7", "group": "OH", "length_ang": 2.007, "bond_order": 0.85, "charge": -0.86, "hydrogen_bonds_accepted": 0}, {"atoms": "Hf6–O8", "group": "OH", "length_ang": 2.008, "bond_order": 0.85, "charge": -0.86, "hydrogen_bonds_accepted": 0}, {"atoms": "Hf6–O9", "group": "OH", "length_ang": 2.042, "bond_order": 0.75, "charge": -0.85, "hydrogen_bonds_accepted": 1}, {"atoms": "Hf6–O10", "group": "OH₂", "length_ang": 2.244, "bond_order": 0.38, "charge": -0.71, "hydrogen_bonds_accepted": 0}, {"atoms": "Hf6–O11", "group": "OH₂", "length_ang": 2.25, "bond_order": 0.38, "charge": -0.71, "hydrogen_bonds_accepted": 0}, {"atoms": "Hf6–O12", "group": "OH₂", "length_ang": 2.226, "bond_order": 0.4, "charge": -0.73, "hydrogen_bonds_accepted": 0}]}], "barrier": {"at_25_C_kJ_per_mol": {"ωB97M-V": 55.0, "PBE0-D3(BJ)": 57.0, "r²SCAN-D4": 50.5, "LC-ωPBE-D3(BJ)": 58.3, "ωB97M-V in C-PCM": 66.0}, "range_over_the_methods_kJ_per_mol": 15.5, "that_range_as_percent_of_ωB97M-V's_barrier": 28, "by_ωB97M-V_it_runs": "from the reactants' complex to saddle 1", "its_parts_by_ωB97M-V_kJ_per_mol": {"energy_in_a_vacuum": 57.7, "the_continuum": -20.8, "zero_point_energy": 9.7, "thermal_enthalpy": -6.5, "minus_T_times_entropy": 14.9}, "the_same_rise_by_the_structures'_B3LYP-D4_kJ_per_mol": 59.6}, "rates": [{"celsius": 25, "barrier_by_ωB97M-V_kJ_per_mol": 55.0, "log10_of_the_rate_per_second_in_pure_water": {"ωB97M-V": 3.2, "PBE0-D3(BJ)": 2.8, "r²SCAN-D4": 4.0, "LC-ωPBE-D3(BJ)": 2.6, "ωB97M-V in C-PCM": 1.2}}, {"celsius": 80, "barrier_by_ωB97M-V_kJ_per_mol": 57.3, "log10_of_the_rate_per_second_in_pure_water": {"ωB97M-V": 4.4, "PBE0-D3(BJ)": 4.1, "r²SCAN-D4": 5.1, "LC-ωPBE-D3(BJ)": 3.9, "ωB97M-V in C-PCM": 2.8}}, {"celsius": 160, "barrier_by_ωB97M-V_kJ_per_mol": 60.7, "log10_of_the_rate_per_second_in_pure_water": {"ωB97M-V": 5.6, "PBE0-D3(BJ)": 5.4, "r²SCAN-D4": 6.2, "LC-ωPBE-D3(BJ)": 5.2, "ωB97M-V in C-PCM": 4.3}}], "net_reaction": {"about": "That bond's reaction with the neutral reagent, between separate molecules in the continuum with no explicit water, each at 1 mol/L but for water, which is pure. Against eight measured equilibria, ωB97M-V's net reactions are 28 kJ/mol (109%) too favourable for the four in which HF replaces a borate's OH, and 6 (47%) off on average for the rest.", "smiles": "O + [OH][Al]([OH])(<-[OH2])[O][Hf]([OH])([OH])[OH] >> [OH][Al]([OH])([OH])<-[OH2] + [OH][Hf]([OH])([OH])[OH]", "free_energy_at_25_C_kJ_per_mol": {"ωB97M-V": 12.1, "PBE0-D3(BJ)": 16.4, "r²SCAN-D4": 16.1, "LC-ωPBE-D3(BJ)": 14.0, "CCSD(T)": 16.6, "ωB97M-V in C-PCM": 16.5}, "energy_without_thermal_terms_by_ωB97M-V_kJ_per_mol": 45.6}, "starts_in_the_search": 12620, "series": ["Hf(OH)₃ bound to a metal through O, in which what changes is the group that leaves", "Hf(OH)₃–OAl(OH)₂(H₂O) with each etchant"], "structures_ang": {"the separate cluster": ["O 2.698 0.356 -1.581", "Al 1.727 -0.053 -0.193", "O 2.852 -0.376 1.098", "O 0.810 -1.656 -0.574", "O 0.384 1.002 0.155", "Hf -1.538 0.841 0.334", "O -2.172 1.316 2.171", "O -1.667 -1.161 -0.019", "O -2.551 1.941 -0.985", "H 2.243 0.613 -2.394", "H 2.494 -0.584 1.971", "H 1.171 -2.514 -0.299", "H -0.192 -1.636 -0.383", "H -1.669 1.182 2.987", "H -2.398 -1.590 -0.488", "H -2.192 2.319 -1.800"], "the reactants' complex": ["O 0.203 -0.375 -2.881", "Al 1.323 0.830 -2.240", "O 2.474 0.157 -1.077", "O 2.001 1.807 -3.513", "O 0.232 1.776 -1.150", "Hf -0.943 1.180 0.633", "O -0.436 2.870 1.588", "O -1.591 0.046 2.216", "O -2.690 1.883 -0.035", "O 1.071 0.238 1.140", "O -1.213 -0.669 -0.653", "O -0.635 -3.079 0.392", "O 0.186 -1.858 2.677", "H 0.561 -1.174 -3.292", "H 3.004 -0.613 -1.320", "H 1.693 0.098 0.361", "H 2.752 2.378 -3.303", "H 0.385 3.075 2.054", "H -2.528 -0.180 2.307", "H -3.345 1.447 -0.596", "H 0.203 2.734 -1.291", "H 1.029 -0.589 1.670", "H -1.031 -1.565 -0.256", "H -0.758 -0.663 -1.546", "H -1.417 -3.632 0.537", "H -0.329 -2.818 1.294", "H -0.564 -1.198 2.687", "H 0.364 -2.108 3.596"], "saddle 1": ["O -2.963 2.487 0.844", "Al -1.750 1.513 0.044", "O -0.163 2.312 0.180", "O -2.056 1.212 -1.674", "O -1.438 -0.051 0.831", "Hf 1.312 -1.134 0.788", "O 1.093 0.831 1.977", "O 0.432 -2.218 2.238", "O 3.090 -0.901 1.731", "O -0.439 -2.002 -0.493", "O 1.364 0.393 -0.851", "O 2.237 -2.470 -0.420", "O -0.285 -0.439 -2.769", "H -3.895 2.272 0.704", "H -0.063 3.253 -0.018", "H -1.130 -1.402 -0.097", "H -2.965 1.008 -1.933", "H 1.943 1.180 2.288", "H -0.461 -2.585 2.181", "H 3.808 -1.537 1.609", "H -1.728 -0.171 1.745", "H -0.381 -1.721 -1.432", "H 0.911 0.097 -1.687", "H 0.904 1.242 -0.597", "H 3.202 -2.536 -0.431", "H 0.649 1.558 1.453", "H -0.225 -0.384 -3.734", "H -1.006 0.194 -2.476"], "the products' complex": ["O 0.888 4.365 -0.728", "Al 0.369 2.714 -0.472", "O -1.167 2.294 -1.257", "O 0.168 2.240 1.225", "O 1.584 1.612 -1.146", "Hf -0.770 -1.783 0.010", "O -2.341 -2.328 1.134", "O -1.240 -2.878 -1.607", "O 0.595 -3.053 0.844", "O 0.653 -0.759 -1.391", "O -2.037 -0.003 -0.528", "O 0.135 -0.335 1.438", "O 2.293 -1.676 2.404", "H 0.332 5.078 -0.384", "H -1.275 2.479 -2.200", "H 1.054 0.177 -1.278", "H -0.506 2.685 1.757", "H -3.248 -1.998 1.101", "H -0.775 -2.918 -2.453", "H 0.736 -3.951 0.513", "H 2.486 1.644 -0.800", "H 0.549 -0.913 -2.342", "H -2.831 0.160 0.002", "H -1.695 0.908 -0.851", "H 0.985 -0.610 1.863", "H 0.121 0.679 1.372", "H 3.123 -1.492 1.937", "H 1.815 -2.337 1.837"]}, "run_times": ["search by a learned potential (OrbMol-v2) plus a model of solvation (28 atoms): 671 s on 32 vCPUs (Intel Xeon).", "convergence of saddles, with the descents to their ends, by B3LYP-D4 in C-PCM water, in PySCF, 2 runs (28 atoms): 548 to 901 s each on 16 vCPUs (AMD EPYC).", "relaxation of the lowest candidates by B3LYP-D4 in C-PCM water, in PySCF, 2 runs (28 atoms): 560 to 632 s each on 16 vCPUs (AMD EPYC, Intel Xeon).", "search by a learned potential (OrbMol-v2) plus a model of solvation, 5 runs (12 to 28 atoms): 147 to 922 s each on 16 vCPUs (AMD EPYC, Intel Xeon).", "vibrations by B3LYP-D4 in C-PCM water, in PySCF, 4 runs (28 atoms): 646 to 850 s each on 32 vCPUs (AMD EPYC).", "def2-TZVPD single points in PySCF, in four functionals in SMD water, and in ωB97M-V also in C-PCM and a vacuum, 4 runs (28 atoms): 608 to 902 s each on 8 vCPUs (AMD EPYC, Intel Xeon).", "relaxation of the lowest candidates by B3LYP-D4 in C-PCM water, in PySCF (16 atoms): 334 s on 8 vCPUs (AMD EPYC).", "vibrations by B3LYP-D4 in C-PCM water, in PySCF (16 atoms): 276 s on 16 vCPUs (Intel Xeon).", "relaxation of the lowest candidates by B3LYP-D4 in C-PCM water, in PySCF, 4 runs (3 to 12 atoms): 17 to 189 s each on 4 vCPUs (AMD EPYC).", "vibrations by B3LYP-D4 in C-PCM water, in PySCF, 4 runs (3 to 12 atoms): 7 to 235 s each on 4 vCPUs (AMD EPYC, Intel Xeon).", "search by a learned potential (OrbMol-v2) plus a model of solvation, 3 runs (3 to 10 atoms): 10 to 290 s each on 4 vCPUs (AMD EPYC).", "def2-TZVPD single points in PySCF, in four functionals in SMD water, and in ωB97M-V also in C-PCM and a vacuum, 5 runs (3 to 16 atoms): 18 to 595 s each on 4 vCPUs (AMD EPYC)."]}